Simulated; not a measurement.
{"formula": "C5H7AgO2", "space_group": "P2_1/c", "property": "band gap under pressure", "method": {"name": "r²SCAN+rVV10, from cells of slightly less and more volume with the shape and atoms relaxed, at 0 K", "program": "dft", "known_error": "In our tests of r²SCAN on nine mostly stiff crystals without moments, the gap's dE/d ln V was on average 1.0 eV from the measured one and its dE/dP 7 meV per GPa, though a soft crystal's error per GPa can be many times that."}, "notes": ["Its molecules, chains or layers are only weakly bound to one another, so the modulus, and any slope per GPa, is rough.", "The remaining notes are on the crystal's structure and ground state.", "r²SCAN+rVV10 puts Cu's and Ag's filled d levels too high, so such a compound's gap is typically 0.6 to 1.1 eV too narrow, and can close."], "structure": {"cell": {"a": 10.051, "b": 8.807, "c": 5.892, "beta": 91.57}, "sites": [["Ag", "4e", 0.0691, 0.1231, 0.4109], ["H", "4e", 0.1577, 0.659, 0.7484], ["H", "4e", 0.2819, 0.6414, 0.1061], ["H", "4e", 0.3265, 0.2475, 0.0626], ["H", "4e", 0.388, 0.4969, 1.0056], ["H", "4e", 0.4076, 0.6874, 0.9179], ["H", "4e", 0.4171, 0.1121, 0.911], ["H", "4e", 0.4361, 0.1218, 0.21], ["C", "4e", 0.1539, 0.0141, 0.894], ["C", "4e", 0.2394, 0.5784, 0.7621], ["C", "4e", 0.253, 0.0201, 0.0886], ["C", "4e", 0.3341, 0.6001, 0.9589], ["C", "4e", 0.3645, 0.1314, 0.0685], ["O", "4e", 0.0867, 0.6049, 0.3638], ["O", "4e", 0.149, 0.1307, 0.7656]], "relaxed_in": "r²SCAN+rVV10", "starting_structure": "a measured one from the Crystallography Open Database"}, "values": {"gap_slope_with_pressure_meV_per_GPa": -68.3, "gap_slope_with_log_volume_eV": 1.3, "least_direct_gap_slope_with_log_volume_eV": 1.04, "hydrostatic_bulk_modulus_GPa": 19.1}, "ground_state": {"method": "r²SCAN+rVV10", "program": "dft", "energy_above_hull_meV_per_atom": 188, "band_gap_eV": 2.78, "magnetic_order": "none"}, "notes_on_the_results": {"notes": ["With 2% less and more volume (steps of 0.02 in ln V), and the shape and atoms relaxed, the pressure changes by +0.42 and −0.34 GPa, which is a bulk modulus of 19.1 GPa. Each 1% of volume changes a by 0.54%, b by 0.18% and c by 0.29%, and the angles too.", "The r²SCAN+rVV10 gap changes by −27 meV when squeezed and by +25 meV when stretched, so dE/d ln V is 1.30 eV and dE/dP is −68.3 meV per GPa.", "The least direct gap changes by −22 meV when squeezed and by +20 meV when stretched, so its dE/d ln V is 1.04 eV and its dE/dP is −54.6 meV per GPa.", "The remaining notes are on the crystal's structure and ground state.", "Its volume ends 5% smaller than in the measured structure from which it began. The calculation leaves out thermal and zero-point expansion."]}, "run_times": {"this_property": ["r²SCAN+rVV10 relaxation in a fixed cell, 9 runs (60 atoms, 90 k-points): from 27 s (1 step) to 3.5 min (12 steps) on 16 vCPUs, summing to 18 min.", "r²SCAN+rVV10 single point with band energies, 3 runs (60 atoms, 24 k-points, bands at 33 k-points): 13 to 14 s each on 16 vCPUs (AMD EPYC), summing to 40 s.", "Together these used 5.1 vCPU-hours."]}}